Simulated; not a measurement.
{"formula": "CeO2", "space_group": "Fm-3m", "property": "the band gap in LAK, TASK, mTASK or HLE17, semilocal stand-ins for a hybrid", "method": {"name": "a meta-GGA made for gaps, starting from the crystal as relaxed in r²SCAN", "program": "VASP 6.6.1", "settings": {"functional": "TASK"}, "run_in": "TASK", "in_general": "Each meta-GGA is self-consistent on the ground state's structure and magnetic order, without spin–orbit coupling. In our tests against measured gaps, mean errors for s–p semiconductors and wide-gap insulators were: TASK +0.1 and −0.5 eV, mTASK +0.4 and +0.5, LAK −0.2 and −2.4, HLE17 −0.3 and −1.7, and r²SCAN −0.6 and −2.5. All were low for oxides with empty d shells, and TASK averaged −0.7 in oxides and fluorides. VASP gives the levels, and our own scripts find the band edges. Any check in GPAW calls Libxc through a wrapper of our own for LAK and HLE17, and makes some of its PAW files afresh.", "caveats": ["In an insulator, potentials of this kind put the f levels of Ce too near the Fermi level. So a real gap that involves them usually comes out too small, and is often missing where the shell holds electrons."]}, "notes": ["In an insulator, potentials of this kind put the f levels of Ce too near the Fermi level. So a real gap that involves them usually comes out too small, and is often missing where the shell holds electrons."], "values": {"band_gap_in_TASK_in_eV": 2.42, "excess_of_the_least_direct_gap_over_the_band_gap_in_TASK_in_eV": 0.08}, "structure": {"cell": {"a": 5.438}, "sites": [["Ce", "4a", 0, 0, 0], ["O", "8c", 0.25, 0.25, 0.25]], "relaxed_in": "r²SCAN", "starting_structure": "a measured one from the Crystallography Open Database"}, "notes_on_the_results": {"notes": ["Band gap in TASK, by VASP, on the structure that r²SCAN gave: 2.42 eV, indirect, from a point near k = (0.52, 0.52, 0) to L. The least direct gap is 2.50 eV, at a point near k = (0.55, 0.55, 0). Here k is in the reciprocal axes of the conventional cell.", "Band gap in r²SCAN itself, by our DFT code in the ground state: 2.20 eV, indirect, from a point near k = (0.53, 0.53, 0) to L."]}, "run_times": {"this_calculation": ["VASP, TASK ground state and band-edge search (3 atoms, 6×6×6 k-mesh): 64 s on 16 vCPUs (AMD EPYC)."]}}